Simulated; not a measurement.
{"formula": "YAg(SeO4)2", "space_group": "R-3", "property": "relaxed structure and formation energy", "method": {"name": "r²SCAN", "program": "dft", "known_error": "On oxides and halides in our tests, it missed measured formation enthalpies by 0.07 eV per atom and volumes by 1% on average. Its competing phases and elements may have used any of our builds. Put on one zero, their energies agreed within 0.13 meV per atom in nine of ten, but about one magnetic run in fifty ended in another state."}, "notes": ["A learned potential took the relaxation's first steps, and DFT finished it. No distortion of lower symmetry was looked for, except any that an order of spins or orbitals brings, so the crystal may be unstable against one.", "The hull is built from a list of measured and predicted phases of these elements, in the same method. Most of those were relaxed by a learned potential and then loosely by DFT, which in a few left the potential's cell as it was.", "In our tests the cohesive energies of 22 transition metals missed by 0.4 eV per atom on average, and a compound carries its elements' errors in proportion.", "A label such as O1 counts that element's sites, in the structure's order.", "Our list of phases has no other structure of this formula, so none was compared.", "r²SCAN puts Cu's and Ag's filled d levels too high, so such a compound's gap is typically 0.8 to 1.5 eV too narrow, and can close."], "values": {"formation_energy_eV_per_atom": -1.328, "energy_above_hull_meV_per_atom": 50, "cohesive_energy_eV_per_atom": 4.23, "band_gap_eV": 3.39, "gap_is_direct": false, "least_direct_gap_eV": 3.51, "density_g_per_cm3": 4.78, "volume_Å3_per_atom": 13.96, "magnetic_order": "none", "dimensions_of_bonding": 3, "is_polar": false, "nearest_neighbours_Å": {"Se–O": 1.61, "Y–O": 2.27, "Ag–O": 2.92}, "neighbours": {"Ag": "12 O (6 at 2.92 and 6 at 2.97 Å) [AgO₁₂ cuboctahedron]", "Y": "6 O at 2.27 Å [YO₆ octahedron]", "Se": "4 O (1 at 1.61 and 3 at 1.66 Å) [SeO₄ tetrahedron]", "O1": "1 Se at 1.61 Å and 3 Ag at 2.97 Å", "O2": "1 Se at 1.66 Å, 1 Y at 2.27 Å and 1 Ag at 2.92 Å"}, "lowest_mixture_of_other_formulas": [{"formula": "Y2(SeO4)3", "space_group": "Pbcn", "share_of_atoms": 0.708, "formation_energy_eV_per_atom": -1.723, "structure_is_from": "the Materials Project"}, {"formula": "Ag2SeO4", "space_group": "Fddd", "share_of_atoms": 0.292, "formation_energy_eV_per_atom": -0.54, "structure_is_from": "the Materials Project"}], "energy_above_that_mixture_meV_per_atom": 50}, "structure": {"cell": {"a": 5.141, "c": 21.967}, "sites": [["Ag", "3a", 0, 0, 0], ["Y", "3b", 0, 0, 0.5], ["Se", "6c", 0, 0, 0.2552], ["O", "6c", 0, 0, 0.3287], ["O", "18f", -0.0066, 0.2972, 0.228]], "relaxed_in": "r²SCAN", "before_relaxation": {"source": "a calculated one from the Alexandria database", "space_group": "R-3", "cell": {"a": 5.241, "c": 23.042}, "sites": [["Ag", "3a", 0, 0, 0], ["Y", "3b", 0, 0, 0.5], ["Se", "6c", 0, 0, 0.2522], ["O", "6c", 0, 0, 0.3237], ["O", "18f", 0.0033, 0.3017, 0.2262]]}}, "notes_on_the_results": {"notes": ["Through its 12 O, Ag shares edges with 6 Ag and 6 Se, and corners with 6 Y. Through its 6 O, Y shares corners with 6 Ag and 6 Se. Through its 4 O, Se shares edges with 3 Ag, and corners with 3 Y.", "The formation energy is relative to fcc Ag, hcp Y (ferromagnetic in r²SCAN, unlike the real metal; the moments lower that metal by about 40 meV per Y atom), trigonal Se and O₂ molecules.", "No moments survive from a start with parallel spins.", "The band gap is indirect, from the zone-boundary point k = (0.5, 0, 0.5) to Γ. The least direct gap lies at Γ. Here k is in the reciprocal axes of the conventional cell."]}, "run_times": {"relaxation_and_ground_state": ["The learned potential PET-MAD, first guess at the structure, which DFT may not use (12 atoms): 16 s on 4 vCPUs (AMD EPYC).", "r²SCAN single point (12 atoms, 49 k-points, spin-polarised): 7 s on 4 vCPUs (AMD EPYC).", "r²SCAN relaxation (12 atoms, 49 k-points, 7 steps): 11 s on 4 vCPUs (AMD EPYC).", "r²SCAN relaxation (12 atoms, 256 k-points, 2 steps): 7 s on 16 vCPUs (AMD EPYC).", "r²SCAN single point with band energies, 2 runs (12 atoms, 81 k-points): 7 s (bands at 25 k-points) and 10 s (bands at 68 k-points) on 4 vCPUs (AMD EPYC).", "Together these used 5.3 vCPU-minutes."]}}